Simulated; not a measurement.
{"formula": "CoFeO(PO4)", "space_group": "Pnma", "property": "electronic permittivity and Born charges", "method": {"name": "HSE06 perturbation theory, with the ions held, on the structure from r²SCAN+U (U = 2.3 eV on Co and 2.5 eV on Fe), in its magnetic order", "program": "dft", "known_error": "In our tests of HSE06 on 15 magnetic insulators, beside four in which it gave no value or didn't finish, the electronic permittivity was typically 6% from the measured one, and no crystal's mean error was much over 10%, except in two compounds of Eu, whose values were 20 and 51% too high."}, "notes": ["The indices and the reflectance, at normal incidence, hold well below the gap and above the vibrations, and the polarisability is by Clausius and Mossotti's relation. A single permittivity is a mean over directions, and the single index and the reflectance follow from the mean electronic permittivity. The principal indices are listed lowest first, and the birefringence is their spread.", "Tensors have x along a and y in the plane of a and b, and a Born tensor is that of the atom at its site's listed position, with a row for each direction of the field. An element's sites are numbered in the structure's order.", "The structure's stability wasn't tested in HSE06.", "The remaining notes are on the crystal's structure and ground state.", "In our tests on oxides, the gap in r²SCAN with a U missed measured ones by 0.5 eV on average, and was about as often too wide as too narrow.", "r²SCAN+U can choose the wrong magnetic order, or give one to a crystal that really has none."], "values": {"electronic_permittivity": 3.85, "refractive_index": 1.96, "principal_refractive_indices": [1.885, 1.916, 2.077], "birefringence": 0.191, "reflectance_below_the_gap": 0.105, "electronic_polarisability_Å3_per_formula_unit": 10.2, "electronic_permittivity_tensor": [[4.31, 0, 0], [0, 3.55, 0], [0, 0, 3.67]], "born_charges_e": [{"site": "Co", "mean": 2.22, "tensor": [[1.94, -0.03, 0.01], [-0.06, 2.26, 0.11], [0.19, 0.15, 2.47]]}, {"site": "Fe", "mean": 3.92, "tensor": [[4.77, 0, 0.25], [0, 3.51, 0], [0.29, 0, 3.5]]}, {"site": "P", "mean": 4.19, "tensor": [[4.2, 0, -0.03], [0, 4.23, 0], [0.37, 0, 4.13]]}, {"site": "O1", "mean": -1.94, "tensor": [[-2.29, 0, 1.24], [0, -1.1, 0], [1.14, 0, -2.42]]}, {"site": "O2", "mean": -2.0, "tensor": [[-2.52, 0, 0.87], [0, -1.51, 0], [0.66, 0, -1.98]]}, {"site": "O3", "mean": -2.32, "tensor": [[-3.59, 0, -0.1], [0, -1.72, 0], [-0.11, 0, -1.65]]}, {"site": "O4", "mean": -2.04, "tensor": [[-1.25, 0.01, -0.25], [0, -2.83, -0.65], [-0.2, -0.71, -2.03]]}]}, "structure": {"cell": {"a": 7.251, "b": 6.474, "c": 7.474}, "sites": [["Co", "4a", 0, 0, 0], ["Fe", "4c", 0.1486, 0.25, 0.2879], ["P", "4c", 0.3751, 0.25, 0.8625], ["O", "4c", 0.0489, 0.25, 0.5248], ["O", "4c", 0.201, 0.25, 0.9821], ["O", "4c", 0.4002, 0.25, 0.3527], ["O", "8d", 0.1299, 0.5587, 0.2398]], "relaxed_in": "r²SCAN+U (U = 2.3 eV on Co and 2.5 eV on Fe)", "starting_structure": "a measured one from the Crystallography Open Database"}, "ground_state": {"method": "r²SCAN+U", "program": "dft", "energy_above_hull_meV_per_atom": 0, "magnetic_order": "antiferromagnetic"}, "run_times": {"this_property": ["HSE06 single point (32 atoms, 3×3×3 k-mesh, spin-polarised): 21 min on 16 vCPUs (AMD EPYC).", "HSE06 DFPT permittivity and Born charges with their ground state (32 atoms, 3×3×3 k-mesh, further k-points of its own for the field's response, spin-polarised): 13 min on 32 vCPUs (AMD EPYC).", "Together these used 12 vCPU-hours."]}}